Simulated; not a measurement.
{"formula": "Y2Pt2Al", "space_group": "Immm", "property": "relaxed structure and formation energy", "method": {"name": "r²SCAN", "program": "our DFT code", "known_error": "On alloys and other crystals with few anions or none in our tests, it missed measured formation enthalpies by 0.05 eV per atom and volumes by 1.5% on average. Its competing phases and elements may have used any of our builds. Put on one zero, their energies agreed within 0.13 meV per atom in nine of ten, but about one magnetic run in fifty ended in another state."}, "notes": ["A learned potential took the relaxation's first steps, and DFT finished it. No distortion of lower symmetry was looked for, except any that an order of spins or orbitals brings, so the crystal may be unstable against one.", "The values with spin–orbit coupling rest on a further run, with no atom moved. All the others leave it out. In our tests on six compounds, our DFT code and VASP differed by 0.01 eV per atom on average in the coupling's effect on the formation energy.", "The hull is built from a list of measured and predicted phases of these elements, in the same method. Most of those were relaxed by a learned potential and then loosely by DFT, which in a few left the potential's cell as it was.", "In our tests the cohesive energies of 22 transition metals missed by 0.4 eV per atom on average, and a compound carries its elements' errors in proportion.", "The states at the Fermi level are averaged over about 0.1 eV.", "The formation energy is relative to hcp Y (ferromagnetic in r²SCAN, unlike the real metal; the moments lower that metal by about 40 meV per Y atom), fcc Pt and fcc Al.", "Our list of phases has no other structure of this formula, so none was compared."], "structure": {"cell": {"a": 4.257, "b": 5.65, "c": 8.638}, "sites": [["Y", "4i", 0, 0, 0.3014], ["Pt", "4g", 0, 0.2582, 0], ["Al", "2b", 0, 0.5, 0.5]], "relaxed_in": "r²SCAN", "before_relaxation": {"source": "a calculated one from the Alexandria database", "space_group": "Immm", "cell": {"a": 4.301, "b": 5.662, "c": 8.646}, "sites": [["Y", "4i", 0, 0, 0.3012], ["Pt", "4g", 0, 0.2583, 0], ["Al", "2b", 0, 0.5, 0.5]]}}, "values": {"formation_energy_eV_per_atom": -1.224, "energy_above_hull_meV_per_atom": 62, "cohesive_energy_eV_per_atom": 5.86, "band_gap_eV": 0.0, "states_at_fermi_level_per_eV_per_atom": 0.59, "unenhanced_sommerfeld_coefficient_mJ_per_K2_per_mol_of_atoms": 1.38, "density_g_per_cm3": 9.51, "volume_Å3_per_atom": 20.77, "magnetic_order": "none", "formation_energy_with_spin_orbit_eV_per_atom": -1.211, "band_gap_with_spin_orbit_eV": 0.0, "states_at_fermi_level_with_spin_orbit_per_eV_per_atom": 0.61, "dimensions_of_bonding": 3, "is_polar": false, "nearest_neighbours_Å": {"Pt–Al": 2.58, "Y–Pt": 2.98}, "neighbours": {"Y": "6 Pt (2 at 2.98 and 4 at 3.06 Å), 4 Al (2 at 3.31 and 2 at 3.36 Å) and 5 Y (1 at 3.43 and 4 at 3.65 Å)", "Pt": "2 Al at 2.58 Å, 2 Pt at 2.73 and 2.92 Å and 6 Y (2 at 2.98 and 4 at 3.06 Å)", "Al": "4 Pt at 2.58 Å and 8 Y (4 at 3.31 and 4 at 3.36 Å) [icosahedron]"}, "lowest_mixture_of_other_formulas": [{"formula": "YPtAl", "space_group": "Pnma", "share_of_atoms": 0.6, "formation_energy_eV_per_atom": -1.241, "structure_is_from": "the Materials Project"}, {"formula": "YPt", "space_group": "Pnma", "share_of_atoms": 0.4, "formation_energy_eV_per_atom": -1.351, "structure_is_from": "the Materials Project"}], "energy_above_that_mixture_meV_per_atom": 62}, "notes_on_the_results": {"notes": ["No lower state came from starting with parallel or opposed spins."]}, "run_times": {"relaxation_and_ground_state": ["The learned potential PET-MAD, first guess at the structure, which DFT may not use (5 atoms): 13 s on 4 vCPUs (AMD EPYC).", "Our DFT code, r²SCAN single point, 10 runs: from 8 s (5 atoms, 96 k-points, spin-polarised) to 26 s (5 atoms, 288 k-points, spin-polarised, light settings) on 4 vCPUs (Intel Xeon), summing to 2.5 min.", "Our DFT code, r²SCAN single point, 2 runs (10 atoms, spin-polarised, light settings): 12 s (144 k-points) and 17 s (192 k-points) on 16 vCPUs (Intel Xeon).", "Our DFT code, r²SCAN relaxation (5 atoms, 432 k-points, 5 steps): 13 s on 4 vCPUs (Intel Xeon).", "Our DFT code, r²SCAN single point with band energies (5 atoms, 576 k-points, bands at 331 k-points): 23 s on 4 vCPUs (Intel Xeon).", "Our DFT code, r²SCAN single point with density of states (5 atoms, 256 k-points, 2,048-point k-mesh for the density of states): 18 s on 4 vCPUs (Intel Xeon).", "Our DFT code, r²SCAN+SOC single point with density of states (5 atoms, 256 k-points, 2,048-point k-mesh for the density of states): 26 s on 16 vCPUs (Intel Xeon).", "Together these used 29 vCPU-minutes."]}}